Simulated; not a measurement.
{"what": "The least recoil energy that knocks GaH off a surface, as in sputtering and in the ion step of plasma atomic layer etching", "surface": "GaN(0001), with H on three in four of the top Ga atoms", "kick": "It's given to the group GaH, led by its Ga, along the outward normal.", "series": "Other records change the material, its ending, the modifier, its coverage, the kicked atoms or the angle.", "method": "Born–Oppenheimer molecular dynamics in plane-wave PAW DFT, with r²SCAN in VASP, a cutoff of 400 eV and no dipole correction. It has Γ alone, Gaussian smearing of 0.08 eV, whose free energy it follows, and the PAW files Ga_d, H and N.", "search": "The kicked atoms are given one common velocity, and the rest start still, at 0 K. Velocity Verlet moves them on VASP's forces, with no thermostat and a time step that keeps each move under about 0.1 Å. As bonds stretch, the electrons are solved again from spin-polarised starts, and a lower state is taken. A trial near the threshold then goes back to about where that state became the lower. The energy that it still gains is added to the outward motion of the kicked atoms and their ligands. A trial ends once the leading atom has turned back, or has come clear, with whatever it carries, by 2.5 Å more than the covalent radii's sum and at least 4 Å, or by 0.8 Å less once it's over the whole slab and pulled by under 0.2 eV/Å. One that does neither in 1.6 ps or 700 steps, or that nears the slab's next image, counts as not leaving. One that is clear counts as leaving if it has energy to spare. That is its kinetic energy along the normal, less the binding that remains and the numerical drift of the total energy, of which a hot molecule, or one with atoms that weren't kicked, is charged only its rise's share. The binding comes from the slab and the fragment calculated apart, each neutral and as it stands. Kicks are tried until one that takes it off and one that doesn't lie within 6%. That assumes that a stronger kick never does less, which can fail where the atom runs into others or can take them with it. Where that seemed likely, a weaker kick was tried too.", "limits": "This is one site and one direction, and counts only the first flight. What leaves is taken to be neutral, and the electrons stay in their lowest state that was found. Their total spin is free to change, which a real flight may be too quick for, and would then cost more. There are no vibrations, which would spread the threshold, and no spin–orbit coupling, which would lower it for a heavy open-shell atom. It isn't the ion energy at which sputtering begins, since an ion passes on only part of its energy, and that has to be turned outwards.", "check_against_measurements": "Three thresholds in r²SCAN were checked against electron-beam damage. A threshold's largest part is the energy to free an atom, which was checked by 24 elements' cohesive energies, without zero-point or spin–orbit terms. In r²SCAN those are a mean of 0.36 eV (6%) off, and the differences between elements 0.51 eV (25%), of which 94% have the right sign. The three thresholds meet the marks that were set beforehand, and those differences miss theirs, of 20%. Neither check has a surface of this sort, so it's unchecked.", "slab": "Ga₄₈H₁₈N₄₈, over 105 Å². The slab was cut from the bulk crystal, with 4 bilayers, and H on three in four of the back's N atoms, which fills its bands. The lowest 2 bilayers and those H are held. The slab is undoped, so the field of the crystal's spontaneous polarisation isn't screened by carriers. Its lattice is r²SCAN+rVV10's, from our DFT code. Its free atoms were relaxed in r²SCAN in VASP, to a largest force of 0.03 eV/Å.", "threshold_in_r²SCAN": {"eV": 9.66, "between_eV": [9.398, 9.915], "found": "as the middle of those two kicks, to within 2.7%", "the_Ga_leaves_just_above_it_as": "GaH", "ratio_to_the_frozen_removal_energy": 1.26}, "the_kicked_atoms": {"about": "In r²SCAN, before the kick. Bonds are judged by distance, up to 1.25 times the covalent radii's sum, but none is counted between a compound's cations, and only one for an H on a non-metal. Bader's charges scatter by about 0.1 e between like atoms.", "kicked_mass_Da": 70.7, "depth_of_the_Ga_under_the_highest_atom_Å": 1.55, "bonds_to_the_rest_Å": {"Ga–N": [1.96, 1.98, 1.98]}, "bonds_within_the_group_Å": {"Ga–H": [1.55]}, "Bader_charges_e": {"the_kicked_Ga": 1.43, "the_whole_group": 1.07, "mean_of_the_atoms_that_hold_it": {"N": -1.59}}, "the_slab's_gap_on_these_k_points_eV": 2.7}, "frozen_removal_energy": {"about": "The energy to take the kicked atoms far away with every atom frozen, theirs and the slab's, as single points on the r²SCAN structure. The slab and the free atoms are each neutral, and each the lowest that a few starting spins led to. The other methods start from r²SCAN's electronic states, and only rVV10 has long-range dispersion. Nothing relaxes, so it's more than a desorption energy.", "eV": {"r²SCAN": 7.67, "r²SCAN+rVV10": 7.96, "PBEsol": 7.75, "RPBE": 6.31, "HSE06": 7.81}, "the_methods": "agree that it costs energy", "spread_eV": 1.65, "spread_%_of_r²SCAN's": 21.5, "moments_in_r²SCAN_μB": {"free GaH": 0, "the slab that is left": 2.0}}, "trials_in_r²SCAN": [{"kick_eV": 8.908, "outcome": "the Ga turned back", "after_fs": 156, "steps_calculated": 126, "highest_rise_of_the_group's_centre_Å": 2.02, "gained_by_changes_of_spin_state_eV": 0.07, "drift_of_the_total_energy_%_of_the_kick": 1.4}, {"kick_eV": 9.398, "outcome": "the Ga turned back", "after_fs": 354, "steps_calculated": 307, "highest_rise_of_the_group's_centre_Å": 2.68, "gained_by_changes_of_spin_state_eV": 0.09, "drift_of_the_total_energy_%_of_the_kick": 0.7}, {"kick_eV": 9.915, "outcome": "GaH leaves", "after_fs": 129, "steps_calculated": 88, "highest_rise_of_the_group's_centre_Å": 2.82, "kinetic_energy_along_the_normal_eV": 0.33, "binding_that_remains_eV": 0.1, "spare_eV": 0.19, "gained_by_changes_of_spin_state_eV": 0.03, "drift_of_the_total_energy_%_of_the_kick": 1.0}, {"kick_eV": 10.46, "outcome": "GaH leaves", "after_fs": 108, "steps_calculated": 74, "highest_rise_of_the_group's_centre_Å": 2.92, "kinetic_energy_along_the_normal_eV": 0.82, "binding_that_remains_eV": 0.24, "spare_eV": 0.54, "gained_by_changes_of_spin_state_eV": 0.03, "drift_of_the_total_energy_%_of_the_kick": 1.0}, {"kick_eV": 11.04, "outcome": "GaH leaves", "after_fs": 99, "steps_calculated": 68, "highest_rise_of_the_group's_centre_Å": 3.03, "kinetic_energy_along_the_normal_eV": 1.4, "binding_that_remains_eV": 0.26, "spare_eV": 1.08, "gained_by_changes_of_spin_state_eV": 0.03, "drift_of_the_total_energy_%_of_the_kick": 1.0}], "the_slowest_flight_that_left": {"about": "In r²SCAN, after the kick of 9.915 eV. The rise, the kinetic energy and the pull are along the normal, for the centre of mass of the kicked atoms with any ligands that hung on them, less any that have broken away. Their moment is that within the PAW spheres, which hold only part of it.", "columns": ["fs", "rise_Å", "kinetic_energy_eV", "the_cell's_potential_energy_eV", "pull_back_eV_per_Å", "moment_μB"], "rows": [[10.3, 0.52, 8.57, 1.28, 4.56, 0.0], [22.3, 1.05, 5.73, 3.78, 5.72, 0.0], [35.8, 1.51, 3.1, 6.38, 5.5, 0.0], [58.3, 2.0, 0.97, 8.22, 1.8, 0.4], [97.3, 2.51, 0.42, 8.34, 0.61, 0.3]], "hardest_pull_eV_per_Å": 5.79, "at_a_rise_of_Å": 1.11, "as_GaH_comes_clear": {"angle_from_the_normal_deg": 5, "kinetic_energy_of_its_sideways_motion_eV": 0.0, "kinetic_energy_of_its_rotation_and_vibration_eV": 0.02, "kinetic_energy_of_the_slab_eV": 1.12, "largest_move_of_an_atom_of_the_slab_Å": 0.53}}, "tests_of_the_method": {"The frozen removal energy in r²SCAN on a shifted 2×2 mesh": {"eV": 7.8, "difference_eV": 0.12, "difference_%": 1.6}}, "structure": {"about": "In Å, with atoms counted from 0.", "cell": [[11.006, 0.0, 0.0], [-5.503, 9.531, 0.0], [0.0, 0.0, 25.0]], "symbols": ["N", "N", "N", "N", "N", "N", "N", "N", "N", "N", "N", "N", "Ga", "Ga", "Ga", "Ga", "Ga", "Ga", "Ga", "Ga", "Ga", "Ga", "Ga", "Ga", "N", "N", "N", "N", "N", "N", "N", "N", "N", "N", "N", "N", "Ga", "Ga", "Ga", "Ga", "Ga", "Ga", "Ga", "Ga", "Ga", "Ga", "Ga", "Ga", "N", "N", "N", "N", "N", "N", "N", "N", "N", "N", "N", "N", "Ga", "Ga", "Ga", "Ga", "Ga", "Ga", "Ga", "Ga", "Ga", "Ga", "Ga", "Ga", "N", "N", "N", "N", "N", "N", "N", "N", "N", "N", "N", "N", "Ga", "Ga", "Ga", "Ga", "Ga", "Ga", "Ga", "Ga", "Ga", "Ga", "Ga", "Ga", "H", "H", "H", "H", "H", "H", "H", "H", "H", "H", "H", "H", "H", "H", "H", "H", "H", "H"], "positions": [[-0.917, 4.766, 2.953], [-0.921, 7.943, 3.02], [-3.667, 9.528, 3.02], [1.836, 3.18, 3.02], [1.836, 6.351, 3.02], [4.586, 1.588, 2.953], [4.582, 4.766, 3.02], [4.586, 7.943, 2.953], [7.339, 0.003, 3.02], [7.339, 3.174, 3.02], [-3.667, 6.357, 3.02], [10.085, 1.588, 3.02], [-1.795, 6.286, 3.603], [3.708, 0.068, 3.603], [0.917, 1.588, 3.64], [0.839, 4.766, 3.603], [0.917, 7.943, 3.64], [3.708, 3.109, 3.603], [3.708, 6.422, 3.603], [3.708, 9.463, 3.603], [6.341, 1.588, 3.603], [6.42, 4.766, 3.64], [6.341, 7.943, 3.603], [-1.795, 3.245, 3.603], [-1.834, 6.354, 5.559], [3.668, 0.0, 5.559], [0.917, 1.588, 5.559], [0.917, 4.766, 5.559], [0.917, 7.943, 5.559], [3.668, 3.177, 5.559], [3.668, 6.354, 5.559], [9.171, 0.0, 5.559], [6.42, 1.588, 5.559], [6.42, 4.766, 5.559], [-4.586, 7.943, 5.559], [-1.834, 3.177, 5.559], [-0.917, 4.766, 6.197], [-0.917, 7.943, 6.197], [1.834, 0.0, 6.197], [1.834, 3.177, 6.197], [1.834, 6.354, 6.197], [4.586, 1.588, 6.197], [4.586, 4.766, 6.197], [4.586, 7.943, 6.197], [7.337, 0.0, 6.197], [7.337, 3.177, 6.197], [-3.668, 6.354, 6.197], [-0.917, 1.588, 6.197], [-0.917, 4.765, 8.175], [-0.907, 7.943, 8.143], [1.829, 0.008, 8.143], [1.829, 3.169, 8.143], [1.829, 6.363, 8.143], [4.585, 1.588, 8.175], [4.595, 4.766, 8.143], [4.585, 7.942, 8.175], [1.83, 9.523, 8.143], [7.332, 3.185, 8.143], [7.332, 6.346, 8.143], [-0.908, 1.588, 8.143], [-1.848, 6.378, 8.785], [-1.848, 9.507, 8.785], [0.917, 1.589, 8.848], [0.945, 4.766, 8.785], [0.917, 7.943, 8.848], [3.655, 3.201, 8.785], [3.655, 6.33, 8.785], [9.158, 0.024, 8.785], [6.447, 1.589, 8.785], [6.42, 4.766, 8.848], [-4.558, 7.943, 8.785], [9.157, 3.153, 8.785], [-1.848, 6.378, 10.754], [-1.848, 9.508, 10.755], [0.917, 1.589, 10.767], [0.945, 4.766, 10.754], [0.917, 7.943, 10.767], [3.655, 3.201, 10.754], [3.655, 6.331, 10.754], [9.158, 0.024, 10.754], [6.447, 1.589, 10.754], [6.42, 4.766, 10.767], [-4.558, 7.943, 10.754], [9.158, 3.154, 10.754], [-0.917, 4.766, 11.016], [-0.896, 7.943, 11.518], [1.824, 0.019, 11.518], [1.824, 3.159, 11.518], [1.824, 6.373, 11.518], [4.586, 1.589, 11.016], [4.607, 4.766, 11.518], [4.586, 7.943, 11.016], [1.824, 9.514, 11.518], [7.326, 3.196, 11.518], [7.327, 6.336, 11.518], [-0.896, 1.589, 11.518], [-0.904, 7.943, 2.0], [1.828, 0.011, 2.0], [1.828, 3.166, 2.0], [1.828, 6.365, 2.0], [4.598, 4.766, 2.0], [1.828, 9.52, 2.0], [7.331, 3.188, 2.0], [7.331, 6.343, 2.0], [-0.904, 1.588, 2.0], [-0.927, 7.943, 13.068], [-3.664, 9.523, 13.068], [1.84, 3.186, 13.068], [1.84, 6.346, 13.068], [4.576, 4.766, 13.068], [7.341, 0.01, 13.068], [7.342, 3.169, 13.068], [-3.664, 6.363, 13.068], [10.078, 1.59, 13.068]], "held_atoms": [0, 1, 2, 3, 4, 5, 6, 7, 8, 9, 10, 11, 12, 13, 14, 15, 16, 17, 18, 19, 20, 21, 22, 23, 24, 25, 26, 27, 28, 29, 30, 31, 32, 33, 34, 35, 36, 37, 38, 39, 40, 41, 42, 43, 44, 45, 46, 47, 96, 97, 98, 99, 100, 101, 102, 103, 104], "kicked_atoms": [85, 105], "direction_of_the_kick": [0, 0, 1], "moves_of_over_0.2_Å_by_the_end_of_the_trial_at_9.915_eV": {"N 72": [-0.07, -0.15, 0.15], "N 73": [-0.07, 0.14, 0.15], "N 76": [0.24, 0.0, -0.07], "Ga 84": [0.0, -0.08, 0.19], "Ga 85": [0.06, 0.0, 2.82], "Ga 88": [0.01, -0.14, 0.16], "Ga 89": [0.0, 0.08, 0.19], "Ga 92": [0.01, 0.15, 0.16], "H 105": [-0.62, 0.01, 2.81], "H 106": [-0.52, -0.01, 0.08], "H 108": [0.27, -0.03, 0.13], "H 110": [0.27, 0.03, 0.13], "H 112": [-0.52, 0.01, 0.08]}}, "run_times": ["r²SCAN relaxation in VASP (114 atoms): 843 s on 32 vCPUs (AMD EPYC).", "single point in VASP (r²SCAN), 7 runs (112 to 114 atoms): 112 to 1,665 s each on 32 vCPUs (AMD EPYC, Intel Xeon).", "single points of a free atom or molecule in VASP, in several spin states (r²SCAN), 4 runs (2 atoms): 64 to 88 s each on 16 vCPUs (AMD EPYC, Intel Xeon).", "a leg of a r²SCAN trajectory in VASP, 18 runs (114 atoms): 2,762 to 6,958 s each on 32 vCPUs (AMD EPYC, Intel Xeon).", "single points in VASP (r²SCAN, r²SCAN+rVV10, PBEsol, RPBE), 2 runs (112 to 114 atoms): 263 to 426 s each on 32 vCPUs (AMD EPYC).", "single points of a free atom or molecule in VASP, in several spin states (r²SCAN, r²SCAN+rVV10, PBEsol, RPBE) (2 atoms): 177 s on 16 vCPUs (AMD EPYC).", "r²SCAN single point in VASP, with Bader's charges by critic2 (114 atoms): 136 s on 32 vCPUs (Intel Xeon).", "single points in VASP (r²SCAN, HSE06), 2 runs (112 to 114 atoms): 843 to 1,675 s each on 32 vCPUs (Intel Xeon).", "single points of a free atom or molecule in VASP, in several spin states (r²SCAN, HSE06) (2 atoms): 67 s on 16 vCPUs (AMD EPYC)."]}